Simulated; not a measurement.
{"formula": "ZnGeAsP", "space_group": "I2_12_12_1", "property": "Seebeck coefficient against doping and temperature", "of": {"carriers": "electrons"}, "method": {"name": "Boltzmann equation at a constant relaxation time, on HSE06's bands with spin–orbit coupling, as our own script fitted them to its levels and r²SCAN's", "program": "The DFT code and BoltzTraP2 26.3.1"}, "notes": ["BoltzTraP2 interpolated the bands from 526 k-points that symmetry leaves distinct, and misses further points near the edges by about 1 meV.", "Each mass is that of one parabolic band with as many electrons and the same conductivity or Seebeck coefficient.", "The values without an axis are for grains of all orientations side by side.", "While one sign of carrier conducts, the coefficient depends on how the relaxation time changes with energy, and not on its length. The second set of values has scattering in proportion to the density of states, which in doped crystals missed measurements by more, nearly always falling short, and sometimes had the wrong sign.", "The highest power factor is sought among the dopings of 10¹⁷ to 10²¹ per cm³ that give the coefficient the carriers' own sign, and leave the Fermi level within 0.5 eV of the gap.", "Doping only moves the Fermi level in the static crystal's bands, which is crude at 10²¹ per cm³. Phonon drag and polarons are left out, and whether the crystal can be so doped or so heated isn't calculated.", "The remaining notes are on the crystal's structure and ground state.", "The gap in r²SCAN is typically 20 to 30% too narrow, by our tests."], "caution": "Some of these results are doubtful; see the notes after them.", "structure": {"cell": {"a": 5.534, "b": 5.574, "c": 10.975}, "sites": [["Zn", "4c", 0, 0.25, 0.1166], ["Ge", "4c", 0, 0.25, 0.6223], ["As", "4a", 0.7533, 0, 0.25], ["P", "4b", 0.25, 0.992, 0]], "relaxed_in": "r²SCAN", "starting_structure": "a calculated one from the Materials Project"}, "values": {"net_doping_per_cm3": [1e+18, 1e+19, 1e+20, 1e+21], "seebeck_coefficient_microvolt_per_K": {"300 K": [-477, -292, -145, -50], "600 K": [-615, -418, -234, -94], "900 K": [-684, -486, -294, -130]}, "seebeck_coefficient_with_scattering_by_density_of_states_microvolt_per_K": {"300 K": [-341, -161, -65, -14], "600 K": [-490, -297, -137, -37], "900 K": [-575, -378, -196, -61]}, "seebeck_coefficient_by_axis_microvolt_per_K": {"a": {"300 K": [-473, -288, -142, -51], "600 K": [-614, -417, -235, -97], "900 K": [-686, -489, -297, -134]}, "b": {"300 K": [-475, -289, -141, -52], "600 K": [-612, -416, -233, -98], "900 K": [-685, -488, -296, -135]}, "c": {"300 K": [-483, -300, -152, -45], "600 K": [-618, -421, -235, -88], "900 K": [-681, -483, -290, -122]}}, "conductivity_over_relaxation_time_1e18_per_ohm_m_s": {"300 K": [0.11, 1.0, 9.5, 77], "600 K": [0.091, 0.91, 8.7, 74], "900 K": [0.081, 0.81, 7.9, 69]}, "conductivity_over_relaxation_time_by_axis_1e18_per_ohm_m_s": {"a": {"300 K": [0.11, 1.1, 9.5, 77], "600 K": [0.091, 0.9, 8.6, 74], "900 K": [0.081, 0.81, 7.9, 70]}, "b": {"300 K": [0.11, 1.0, 9.3, 74], "600 K": [0.089, 0.88, 8.4, 72], "900 K": [0.079, 0.79, 7.7, 68]}, "c": {"300 K": [0.1, 1.0, 9.9, 79], "600 K": [0.094, 0.93, 9.1, 75], "900 K": [0.084, 0.83, 8.2, 69]}}, "undoped_seebeck_coefficient_microvolt_per_K": {"900 K": -185}, "undoped_seebeck_coefficient_with_scattering_by_density_of_states_microvolt_per_K": {"900 K": 69}, "undoped_seebeck_coefficient_by_axis_microvolt_per_K": {"a": {"900 K": -182}, "b": {"900 K": -184}, "c": {"900 K": -188}}, "undoped_conductivity_over_relaxation_time_1e18_per_ohm_m_s": {"900 K": 0.00054}, "undoped_conductivity_over_relaxation_time_by_axis_1e18_per_ohm_m_s": {"a": {"900 K": 0.00054}, "b": {"900 K": 0.00053}, "c": {"900 K": 0.00056}}, "undoped_carriers_of_each_sign_per_cm3": {"900 K": 3800000000000000.0}, "fermi_level_above_the_conduction_band_bottom_eV": {"300 K": [-0.06, 0.0, 0.09, 0.27], "600 K": [-0.21, -0.09, 0.05, 0.26], "900 K": [-0.39, -0.21, -0.02, 0.23]}, "conductivity_mass_in_electron_masses": {"300 K": [0.27, 0.27, 0.3, 0.37], "600 K": [0.31, 0.31, 0.32, 0.38], "900 K": [0.35, 0.35, 0.36, 0.41]}, "seebeck_mass_in_electron_masses": {"300 K": [0.88, 0.96, 1.3, 1.7], "600 K": [1.3, 1.3, 1.4, 1.7], "900 K": [1.5, 1.5, 1.5, 1.7]}, "highest_power_factor_over_relaxation_time_1e10_W_per_m_K2_s": {"300 K": 21, "600 K": 67, "900 K": 120}, "doping_at_that_power_factor_per_cm3": {"300 K": 2e+20, "600 K": 7e+20, "900 K": 9e+20}, "seebeck_coefficient_at_that_power_factor_microvolt_per_K": {"300 K": -114, "600 K": -111, "900 K": -137}, "gap_of_these_bands_eV": 1.6}, "ground_state": {"method": "r²SCAN", "program": "dft", "energy_above_hull_meV_per_atom": 7, "magnetic_order": "none"}, "notes_on_the_results": {"notes": ["The bands are r²SCAN's, corrected by a fit to HSE06's own levels at 44 k-points. Near the edges the fit misses a point that is left out of it by about 4 meV, on average.", "The bands have a gap of 1.60 eV, against a gap of 1.14 eV in r²SCAN with spin–orbit coupling.", "Within 0.3 eV of their bottom, the conduction bands have minima at the zone-boundary point k = (0.5, 0.5, 0) (2 valleys), at Γ (one valley, 0.04 eV higher), at the zone-boundary point k = (0.5, 0.5, 0) (2 valleys, 0.06 eV higher), at a point near k = (0.11, 0, 1) (2 valleys, 0.07 eV higher) and further off at other points. Here k is in the reciprocal axes of the conventional cell. Valleys with a barrier of under 15 meV between them count as one.", "The undoped values hang on the gap, and the coefficient above all on the assumption that electrons and holes have the same relaxation time. At 900 K the two sets disagree even in its sign, so the bands alone don't settle it. At 900 K they hold only for a perfect crystal, since a real one's defects can outnumber so few carriers. At 900 K the coefficient can be tens of μV/K off, since the sums count no state over 18 kT from the Fermi level. At 300 and 600 K the gap is too wide for the sums to give them."], "on_the_method": {"known_error": "In our only tests with gaps over 1 eV in r²SCAN, on three oxides and TiCoSb, whose gaps reach 2.2 eV, it fell short of all 14 measured coefficients, typically by a third."}}, "run_times": {"this_property": ["r²SCAN+SOC single point with band energies, 7 runs (8 atoms, 72 k-points): from 14 s (bands at 26 k-points) to 39 s (bands at 129 k-points) on 16 vCPUs (AMD EPYC), summing to 3.1 min.", "r²SCAN+SOC single point with band energies, 2 runs (8 atoms, 72 k-points): 22 s (bands at 8 k-points) and 24 s (bands at 9 k-points) on 4 vCPUs (AMD EPYC).", "Gaussian-process model of a hybrid's correction to the bands, 3 runs: 2 to 3 s each on 4 vCPUs (AMD EPYC), summing to 7 s.", "HSE06+SOC single point with band energies, 2 runs (8 atoms, 3×3×3 k-mesh, light settings): 2.1 min (bands at 16 k-points) and 2.6 min (bands at 20 k-points) on 16 vCPUs (AMD EPYC).", "BoltzTraP2, band interpolation and Boltzmann transport (8 atoms, 16 bands, 526 irreducible k-points): 23 s on 4 vCPUs (AMD EPYC).", "BoltzTraP2, band interpolation and search for valleys (8 atoms, 16 bands, 526 irreducible k-points): 21 s on 4 vCPUs (AMD EPYC).", "Together these used 2.2 vCPU-hours."]}}